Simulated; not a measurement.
{"formula": "C20O2I2F8", "space_group": "P2_1/c", "property": "electric field gradients and quadrupole couplings", "method": {"name": "r²SCAN+rVV10", "program": "dft", "known_error": "In our tests on 74 crystals, 83 quadrupole couplings of various elements lay typically 10% from the measured ones, and within 25% four times in five, though small ones can be far off."}, "notes": ["The gradients are for atoms at rest. Vzz is the tensor's principal value of largest size. A coupling is the size of eQVzz/h, for the isotope's tabulated quadrupole moment Q (Stone, IAEA, INDC(NDS)-0833, 2021). A site's number counts its element's sites in the structure's order.", "Spin–orbit coupling is left out, which can move the gradients at and beside I. In our tests it moved some heavy elements' by next to nothing, and Bi's in Bi₂Se₃ by over half.", "The remaining notes are on the crystal's structure and ground state.", "With spin–orbit coupling a gap in r²SCAN+rVV10 is usually too narrow, so it needn't be nearer the real one than the gap without."], "caution": "Some of these results are doubtful; see the notes after them.", "structure": {"cell": {"a": 11.1, "b": 4.5, "c": 17.266, "beta": 109.83}, "sites": [["C", "4e", 0.0016, 0.1631, 0.4341], ["C", "4e", 0.0305, 0.1588, 0.8691], ["C", "4e", 0.108, 0.6776, 0.0439], ["C", "4e", 0.1093, 0.5153, 0.975], ["C", "4e", 0.1575, 0.2403, 0.371], ["C", "4e", 0.2052, 0.0218, 0.4326], ["C", "4e", 0.2222, 0.1642, 0.8202], ["C", "4e", 0.3209, 0.6072, 0.9373], ["C", "4e", 0.3409, 0.2133, 0.3286], ["C", "4e", 0.3873, 0.5095, 0.886], ["O", "4e", 0.0327, 0.0376, 0.1737], ["I", "4e", 0.267, 0.5911, 0.6204], ["F", "4e", 0.1756, 0.5456, 0.2644], ["F", "4e", 0.378, 0.6678, 0.4863], ["F", "4e", 0.4079, 0.1953, 0.7822], ["F", "4e", 0.4976, 0.6406, 0.8926]], "relaxed_in": "r²SCAN+rVV10", "starting_structure": "a measured one from the Crystallography Open Database"}, "values": {"sites": {"C1": {"Vzz_1e21_V_per_m2": 2.09, "asymmetry": 0.06}, "C2": {"Vzz_1e21_V_per_m2": 4.0, "asymmetry": 0.05}, "C3": {"Vzz_1e21_V_per_m2": -2.41, "asymmetry": 0.1}, "C4": {"Vzz_1e21_V_per_m2": 1.92, "asymmetry": 0.72}, "C5": {"Vzz_1e21_V_per_m2": 1.33, "asymmetry": 0.1}, "C6": {"Vzz_1e21_V_per_m2": 1.56, "asymmetry": 0.64}, "C7": {"Vzz_1e21_V_per_m2": -3.58, "asymmetry": 0.93}, "C8": {"Vzz_1e21_V_per_m2": 3.86, "asymmetry": 0.59}, "C9": {"Vzz_1e21_V_per_m2": 4.07, "asymmetry": 0.56}, "C10": {"Vzz_1e21_V_per_m2": 3.92, "asymmetry": 0.7}, "O": {"Vzz_1e21_V_per_m2": -17.9, "asymmetry": 0.34, "isotope": "17O", "quadrupole_coupling_size_MHz": 11.1, "highest_NQR_line_MHz": 3.26}, "I": {"Vzz_1e21_V_per_m2": 122, "asymmetry": 0.26, "Vzz_axis": "towards a neighbouring C", "isotope": "127I", "quadrupole_coupling_size_MHz": 2028, "highest_NQR_line_MHz": 600}, "F1": {"Vzz_1e21_V_per_m2": 28.4, "asymmetry": 0.23}, "F2": {"Vzz_1e21_V_per_m2": 28.6, "asymmetry": 0.19}, "F3": {"Vzz_1e21_V_per_m2": 28.9, "asymmetry": 0.16}, "F4": {"Vzz_1e21_V_per_m2": 28.7, "asymmetry": 0.19}}}, "ground_state": {"method": "r²SCAN+rVV10", "program": "dft", "energy_above_hull_meV_per_atom": 345, "magnetic_order": "none"}, "notes_on_the_results": {"notes": ["By Löwdin's projections, I's p orbital along the axis of Vzz holds 1.05 electrons, and the two across it 1.93 each on average. These counts move charge from anions to cations, so they compare only between sites with like neighbours, and to about 0.03 electron. In our tests such counts followed large changes of a gradient, but not always those of about 10%.", "Where the asymmetry is near 1, Vzz's sign and axis say little.", "The remaining notes are on the crystal's structure and ground state.", "The ground state's band edges weren't searched for again with spin–orbit coupling, so its gap with that may be too wide.", "In our tests on crystals of molecules, so narrow a gap in r²SCAN+rVV10 was typically 25 to 40% narrower than HSE06's, which may itself be too narrow."]}, "run_times": {"this_property": ["r²SCAN+rVV10 single point with electric field gradients (64 atoms, 60 k-points): 50 s on 16 vCPUs (Intel Xeon).", "r²SCAN+rVV10 single point (64 atoms, 60 k-points): 93 s on 16 vCPUs (Intel Xeon).", "Together these used 38 vCPU-minutes."]}}